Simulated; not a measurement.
{"material": "amorphous SiO₂/largely crystalline HfO₂ with an oxide layer of 50% Sn and 50% Ti, at 10.9×10¹⁴ cations/cm²", "family": "thinner and thicker dipole layers between amorphous silica and largely crystalline hafnia", "design": {"dopant": "Ti", "codopant": "Sn", "share": 50, "cations": 12}, "added_cations_1e14_per_cm2": {"Sn": 5.44, "Ti": 5.44}, "method": "Learned potentials made this structure. NEP89 quenched the two films, and PET-MAD relaxed them, and then, with every mass set to 25 u, melted the middle of the stack at 5000 K, held it at 3200 K for 4.5 ps, cooled it to 1400 K in 9 ps and then to 100 K, and relaxed it. r²SCAN at 500 eV (PAW, Γ point, dipole correction) then relaxed it for up to 12 steps, towards 0.12 eV/Å. Atoms tagged 0 stayed where the potentials put them, and those tagged 2 moved as one body. The undoped stacks' and crystalline oxides' values were calculated beforehand in the DFT code, with the same PAW files. A threshold shift is the vacuum step of a blank, which is the same stack with a layer of HfO₂, less this stack's. The blank's layer has as many cations as this one. What HSE06 adds to the blank is taken from a blank with eight. No cell was tested for whether bonds still join the silica to the hafnia.", "check_against_measurements": "At this dose the method failed its check. With La, Al and Y, mean shifts from the blank were 0.37 V off, where predicting no shift gives 0.29, though the three came out in the measured order. From the stack with no layer, which wasn't the check's zero, they were 0.20 V off. The measured values were interpolated or scaled from other doses, and the other elements and quantities are unchecked at this one. No measured shift was compared for Sn. Measured with Ti alone, in other stacks: about +0.25 V for 1 nm of its oxide (Maeng et al., Applied Physics Letters 96, 082905, 2010).", "limits": "There is no silicon channel, gate metal or fixed charge, and the layer was put at the interface by hand. The potentials have no explicit long-range electrostatics. PET-MAD's energies favour large dipoles more than r²SCAN's do, so it probably exaggerates differences between layers. The slab's free faces can set its gap. The melt's height is fixed by an assumed volume for each oxide, which the added thickness mostly repeats.", "note": "This is one small glass. Its step scatters from glass to glass by 0.6 to 1.2 V, depending on the layer, so only the mean of many is a prediction. A state's shares are as the DFT code divides it among the atoms, and another division would give other shares.", "zero_of_the_shifts": "The blank only adds HfO₂ to HfO₂, which should shift nothing, yet its vacuum step lies 0.41 ± 0.05 V from that of the stack with no layer, for an unknown cause. So the zero of these shifts is unsure by about that much, and those from the blank were mostly more negative than the measured ones. This layer's mean shift is negative from the blank and positive from the stack with no layer, so the calculation doesn't show which way it moves a threshold.", "threshold_shift_of_all_cells_V": {"mean": -0.137, "standard_error": 0.065, "cells": 120, "mean_from_the_stack_with_no_layer": 0.294}, "r2SCAN": {"vacuum_step_hafnia_less_silica_eV": -1.741, "slab_gap_eV": 3.134, "highest_filled_state_shares": {"O": 0.95, "Si": 0.0, "Hf": 0.03, "Ti": 0.01, "Sn": 0.02}, "lowest_empty_state_shares": {"O": 0.3, "Si": 0.0, "Hf": 0.02, "Ti": 0.59, "Sn": 0.09}, "threshold_shift_V": -0.035, "largest_force_left_eV_per_angstrom": 0.11, "dopants": {"Sn": {"effective_coordination_number": 4.7, "oxygen_bond_angstrom": 2.006, "share_of_its_oxygens_on_Si": 0.4, "share_of_its_oxygens_on_Hf": 0.44}, "Ti": {"effective_coordination_number": 4.28, "oxygen_bond_angstrom": 1.875, "share_of_its_oxygens_on_Si": 0.38, "share_of_its_oxygens_on_Hf": 0.38}}, "Si_O_Si_bridges": 39, "oxygens_on_one_Si": 18, "O_O_bonds": 0}, "structure_from_the_learned_potentials": {"cell_angstrom": [10.5, 10.5, 31.0], "elements": "O Si O Si O O O O O O Si O Si O O O O Si O Si O O O Si O O Si O O O O Si Si Si O O Si O Si O O O O O O O Si Si Si O Si O Si Si O Si O O O O Si O Si Si O O O O O O Si O O Hf O O O O O O O Hf O O Hf O O Hf Hf Hf Hf O O O O O Hf O O O O O Hf O Hf Hf Hf O Hf O Hf Hf O O O Hf O Hf Hf O O O O Hf O O O O O O Hf O O Hf O O Hf O O Hf Hf O O O Ti Sn O Ti O Sn O O Sn Sn Ti O Sn O O O Sn O O O O O O O O O O O Ti Ti O O O Ti O O", "tags": "100011000101101101011011100110011111000111001110001001111000010000000100112112122211122211122211212112212121122112112112212212222112221121122211111111111111111111111111111111111111", "positions_angstrom": [[1.561, 3.406, 10.362], [8.499, 0.38, 6.721], [6.005, 5.307, 8.314], [9.253, 5.872, 7.256], [7.03, 2.641, 12.611], [6.937, 3.816, 10.242], [2.183, 1.842, 8.502], [8.112, 10.235, 8.164], [0.698, 2.908, 6.582], [6.723, 1.016, 10.006], [9.8, 2.844, 7.429], [8.256, 4.902, 12.257], [1.041, 2.017, 9.616], [5.594, 0.103, 7.695], [8.653, 7.221, 11.212], [9.743, 9.196, 9.928], [1.512, 9.627, 8.171], [5.194, 10.073, 13.316], [10.091, 1.973, 8.765], [9.607, 7.563, 9.926], [4.264, 3.891, 9.976], [7.318, 10.379, 5.709], [5.59, 4.793, 12.238], [2.995, 3.887, 11.019], [6.795, 10.099, 13.071], [7.854, 5.862, 6.424], [1.434, 7.113, 6.407], [8.365, 2.062, 16.74], [0.591, 6.962, 10.259], [1.994, 0.681, 6.142], [9.397, 4.352, 7.795], [8.164, 6.426, 15.394], [10.386, 10.181, 11.089], [8.875, 6.349, 12.586], [1.113, 8.01, 21.695], [4.719, 1.085, 13.697], [5.011, 2.874, 6.506], [5.503, 6.865, 6.206], [4.252, 7.87, 6.214], [8.147, 7.03, 13.88], [4.521, 9.747, 11.853], [1.034, 0.718, 10.557], [9.069, 6.907, 8.52], [4.816, 9.271, 5.498], [0.484, 9.225, 12.217], [3.153, 8.47, 10.059], [6.967, 4.053, 11.861], [2.5, 8.381, 8.562], [2.096, 2.129, 6.898], [8.59, 2.023, 6.699], [4.708, 8.645, 10.68], [5.71, 4.23, 5.925], [5.738, 3.947, 9.19], [1.856, 0.076, 15.938], [10.445, 6.202, 12.962], [4.515, 5.978, 12.304], [2.132, 0.844, 14.515], [1.685, 7.072, 8.027], [0.053, 6.23, 6.288], [9.991, 10.393, 6.415], [1.025, 9.971, 6.641], [3.13, 2.94, 12.337], [6.66, 10.376, 8.877], [6.28, 5.552, 6.713], [3.852, 8.416, 7.681], [5.303, 1.534, 5.624], [3.381, 3.003, 6.472], [5.571, 2.79, 8.051], [1.128, 8.597, 5.812], [5.95, 9.073, 9.698], [5.718, 0.02, 6.072], [2.946, 6.941, 5.721], [9.916, 5.668, 19.744], [7.828, 8.974, 19.754], [6.371, 9.204, 23.682], [9.488, 6.84, 16.34], [9.823, 8.386, 19.989], [6.368, 3.957, 23.683], [4.718, 0.054, 21.818], [8.121, 3.631, 25.494], [8.12, 8.882, 25.495], [4.618, 5.071, 23.977], [2.908, 0.023, 19.924], [8.182, 0.014, 21.545], [9.743, 1.411, 21.4], [9.869, 9.205, 23.679], [1.127, 1.189, 25.442], [8.119, 10.32, 23.969], [8.331, 4.063, 20.234], [3.118, 1.396, 21.38], [1.14, 9.361, 20.152], [9.872, 1.23, 23.488], [4.621, 1.189, 25.441], [2.867, 3.958, 23.684], [4.867, 5.311, 18.145], [1.058, 5.424, 21.822], [4.621, 10.319, 23.97], [7.903, 7.805, 21.474], [1.118, 3.629, 25.502], [8.071, 4.631, 18.122], [10.416, 3.009, 18.09], [6.37, 6.481, 23.492], [2.869, 7.735, 25.073], [6.125, 10.443, 19.635], [2.869, 2.482, 25.069], [4.404, 4.166, 19.816], [9.87, 2.484, 25.07], [2.51, 7.934, 13.339], [2.75, 6.664, 21.405], [1.115, 8.882, 25.496], [1.12, 5.069, 23.976], [9.846, 6.829, 21.444], [2.377, 9.015, 15.961], [2.872, 1.235, 23.482], [8.035, 2.616, 21.806], [1.121, 4.244, 19.495], [4.615, 3.629, 25.497], [6.224, 6.602, 21.411], [4.475, 9.143, 19.925], [9.873, 3.954, 23.683], [8.113, 1.192, 25.439], [6.428, 5.025, 20.111], [1.126, 6.441, 25.446], [1.118, 10.321, 23.968], [10.413, 0.529, 19.607], [2.874, 6.485, 23.489], [2.868, 9.209, 23.687], [9.869, 6.481, 23.492], [8.121, 6.441, 25.447], [9.313, 0.711, 11.696], [6.462, 1.368, 21.298], [6.368, 1.231, 23.483], [4.621, 8.878, 25.495], [6.37, 7.733, 25.074], [4.856, 2.514, 18.641], [8.25, 5.345, 21.853], [9.87, 7.737, 25.071], [4.51, 5.31, 21.802], [4.154, 8.694, 17.914], [6.368, 2.484, 25.067], [8.121, 5.071, 23.974], [4.62, 6.438, 25.451], [0.851, 8.49, 18.073], [4.863, 2.586, 21.261], [2.112, 4.768, 16.476], [9.277, 3.893, 16.627], [4.808, 9.017, 14.461], [3.851, 2.254, 17.089], [2.663, 0.898, 17.104], [1.193, 7.398, 12.063], [6.103, 7.751, 19.575], [1.034, 5.778, 17.851], [6.697, 1.34, 17.928], [9.822, 1.029, 17.761], [10.077, 7.074, 18.072], [2.663, 7.975, 19.702], [6.617, 6.144, 18.042], [10.198, 3.2, 20.641], [8.28, 4.8, 15.225], [8.183, 10.36, 18.143], [7.428, 0.934, 11.823], [7.436, 2.249, 19.548], [4.377, 6.29, 13.868], [2.954, 6.543, 16.215], [3.377, 3.277, 15.463], [8.22, 7.386, 18.482], [4.528, 7.848, 21.512], [2.446, 2.97, 20.417], [0.62, 4.22, 15.731], [2.79, 5.418, 19.847], [5.368, 1.334, 16.504], [2.58, 3.688, 17.889], [3.566, 7.714, 14.708], [2.637, 7.867, 17.581], [6.801, 6.802, 16.179], [5.019, 7.206, 11.369], [1.098, 0.335, 21.816], [3.299, 2.121, 13.951], [0.283, 0.206, 16.296], [3.041, 5.453, 11.649]]}, "structure_after_r2SCAN": {"cell_angstrom": [10.5, 10.5, 31.0], "elements": "O Si O Si O O O O O O Si O Si O O O O Si O Si O O O Si O O Si O O O O Si Si Si O O Si O Si O O O O O O O Si Si Si O Si O Si Si O Si O O O O Si O Si Si O O O O O O Si O O Hf O O O O O O O Hf O O Hf O O Hf Hf Hf Hf O O O O O Hf O O O O O Hf O Hf Hf Hf O Hf O Hf Hf O O O Hf O Hf Hf O O O O Hf O O O O O O Hf O O Hf O O Hf O O Hf Hf O O O Ti Sn O Ti O Sn O O Sn Sn Ti O Sn O O O Sn O O O O O O O O O O O Ti Ti O O O Ti O O", "tags": "100011000101101101011011100110011111000111001110001001111000010000000100112112122211122211122211212112212121122112112112212212222112221121122211111111111111111111111111111111111111", "positions_angstrom": [[1.557, 3.418, 10.348], [8.499, 0.38, 6.721], [6.005, 5.307, 8.314], [9.253, 5.872, 7.256], [7.1, 2.607, 12.598], [6.956, 3.765, 10.212], [2.183, 1.842, 8.502], [8.112, 10.235, 8.164], [0.698, 2.908, 6.582], [6.725, 0.994, 10.028], [9.8, 2.844, 7.429], [8.327, 4.851, 12.186], [1.038, 2.018, 9.612], [5.594, 0.103, 7.695], [8.704, 7.203, 11.205], [9.78, 9.178, 9.912], [1.512, 9.627, 8.171], [5.246, 10.005, 13.292], [10.091, 1.973, 8.765], [9.643, 7.548, 9.912], [4.265, 3.91, 9.956], [7.318, 10.379, 5.709], [5.646, 4.749, 12.196], [3.002, 3.873, 10.993], [6.844, 10.026, 13.043], [7.854, 5.862, 6.424], [1.434, 7.113, 6.407], [8.431, 1.923, 16.65], [0.624, 6.928, 10.228], [1.994, 0.681, 6.142], [9.397, 4.352, 7.795], [8.247, 6.299, 15.338], [10.432, 10.145, 11.082], [8.946, 6.292, 12.542], [1.189, 7.868, 21.618], [4.786, 1.031, 13.657], [5.011, 2.874, 6.506], [5.503, 6.865, 6.206], [4.252, 7.87, 6.214], [8.221, 6.944, 13.848], [4.544, 9.681, 11.852], [1.042, 0.726, 10.559], [9.069, 6.907, 8.52], [4.816, 9.271, 5.498], [0.585, 9.177, 12.174], [3.159, 8.437, 10.059], [7.023, 4.009, 11.826], [2.5, 8.381, 8.562], [2.096, 2.129, 6.898], [8.59, 2.023, 6.699], [4.725, 8.604, 10.656], [5.71, 4.23, 5.925], [5.738, 3.947, 9.19], [1.921, -0.03, 15.857], [10.518, 6.145, 12.911], [4.569, 5.931, 12.27], [2.185, 0.729, 14.429], [1.685, 7.072, 8.027], [0.053, 6.23, 6.288], [9.991, 10.393, 6.415], [1.025, 9.971, 6.641], [3.169, 2.886, 12.273], [6.66, 10.376, 8.877], [6.28, 5.552, 6.713], [3.852, 8.416, 7.681], [5.303, 1.534, 5.624], [3.381, 3.003, 6.472], [5.571, 2.79, 8.051], [1.128, 8.597, 5.812], [5.956, 9.056, 9.678], [5.718, 0.02, 6.072], [2.946, 6.941, 5.721], [9.99, 5.525, 19.665], [7.914, 8.843, 19.688], [6.44, 9.06, 23.59], [9.576, 6.702, 16.275], [9.899, 8.253, 19.925], [6.437, 3.813, 23.592], [4.79, -0.082, 21.723], [8.19, 3.487, 25.403], [8.19, 8.738, 25.403], [4.688, 4.928, 23.885], [2.982, -0.108, 19.844], [8.247, -0.127, 21.448], [9.806, 1.272, 21.31], [9.938, 9.061, 23.587], [1.196, 1.045, 25.35], [8.188, 10.176, 23.877], [8.407, 3.919, 20.153], [3.189, 1.259, 21.288], [1.213, 9.225, 20.086], [9.942, 1.087, 23.396], [4.69, 1.045, 25.35], [2.936, 3.814, 23.592], [4.934, 5.236, 18.074], [1.129, 5.278, 21.732], [4.69, 10.175, 23.878], [7.971, 7.665, 21.397], [1.187, 3.485, 25.41], [8.155, 4.49, 18.031], [10.494, 2.856, 18.001], [6.439, 6.337, 23.4], [2.938, 7.591, 24.982], [6.188, 10.33, 19.536], [2.938, 2.338, 24.977], [4.467, 4.04, 19.699], [9.939, 2.341, 24.978], [2.614, 7.839, 13.271], [2.823, 6.519, 21.318], [1.184, 8.738, 25.404], [1.189, 4.926, 23.885], [9.918, 6.688, 21.36], [2.44, 8.914, 15.894], [2.941, 1.091, 23.39], [8.1, 2.482, 21.724], [1.192, 4.085, 19.413], [4.684, 3.485, 25.406], [6.296, 6.464, 21.322], [4.549, 9.007, 19.857], [9.942, 3.81, 23.591], [8.182, 1.048, 25.347], [6.513, 4.9, 20.01], [1.195, 6.298, 25.354], [1.187, 10.177, 23.877], [10.482, 0.388, 19.519], [2.943, 6.341, 23.398], [2.937, 9.066, 23.595], [9.938, 6.337, 23.4], [8.19, 6.297, 25.356], [9.345, 0.626, 11.747], [6.533, 1.232, 21.21], [6.437, 1.088, 23.391], [4.69, 8.735, 25.403], [6.44, 7.589, 24.982], [4.981, 2.429, 18.502], [8.324, 5.205, 21.762], [9.939, 7.593, 24.979], [4.584, 5.165, 21.702], [4.234, 8.576, 17.829], [6.437, 2.34, 24.975], [8.191, 4.927, 23.883], [4.689, 6.294, 25.36], [0.924, 8.344, 18.006], [4.94, 2.44, 21.118], [2.188, 4.645, 16.404], [9.352, 3.747, 16.543], [4.865, 8.965, 14.452], [3.959, 2.123, 16.963], [2.727, 0.801, 17.018], [1.264, 7.344, 12.016], [6.184, 7.639, 19.498], [1.094, 5.607, 17.773], [6.779, 1.184, 17.851], [9.884, 0.889, 17.679], [10.155, 6.921, 18.007], [2.746, 7.852, 19.636], [6.709, 6.01, 17.976], [10.272, 3.053, 20.56], [8.382, 4.68, 15.142], [8.264, 10.209, 18.055], [7.468, 0.89, 11.823], [7.55, 2.088, 19.458], [4.491, 6.226, 13.846], [3.001, 6.441, 16.143], [3.472, 3.148, 15.374], [8.308, 7.233, 18.435], [4.604, 7.708, 21.442], [2.531, 2.82, 20.3], [0.705, 4.063, 15.656], [2.845, 5.287, 19.758], [5.457, 1.159, 16.421], [2.699, 3.57, 17.797], [3.648, 7.629, 14.662], [2.716, 7.76, 17.509], [6.881, 6.666, 16.118], [5.048, 7.153, 11.319], [1.167, 0.198, 21.726], [3.333, 2.026, 13.863], [0.348, 0.076, 16.213], [3.07, 5.42, 11.664]]}, "run_times": ["melt and quench of 2 cells with the learned potential PET-MAD, 64 runs (180 atoms): 2,502 to 6,397 s each on 4 vCPUs (AMD EPYC, Intel Xeon).", "r²SCAN relaxation, 127 runs (180 atoms): 124 to 801 s each on 16 vCPUs (AMD EPYC, Intel Xeon).", "HSE06 single point, 4 runs (180 atoms): 538 to 1,555 s each on 16 vCPUs (AMD EPYC, Intel Xeon)."]}